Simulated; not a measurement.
{"formula": "BaFe2CmO5", "space_group": "P4/mmm", "property": "refractive index and optical absorption", "method": {"name": "r²SCAN+U by independent particles, moved to HSE06's gap, without excitons, local fields, phonons or spin–orbit coupling", "program": "dft", "known_error": "We have no test on magnets, and in our tests on 54 other crystals with direct gaps over 1.2 eV, it missed the refractive index measured below the gap by 3% on average."}, "notes": ["In a magnet one shift for all transitions is crude, and those within an ion's own shell, which colour many such crystals, are missing. If p, d or f levels of Cm form a band edge, spin–orbit coupling mixes them, which can brighten a weak or forbidden transition, though not one that parity forbids, and can shrink the spread between polarisations. r²SCAN+U misplaces the f levels of Cm, so the transitions from or to them are unreliable.", "The onsets share the error of HSE06's gap. We have no test on such magnets, and in our tests on four magnetic dioxides of actinides HSE06 missed the measured gap by 0.3 eV on average.", "The remaining notes are on the crystal's structure and ground state.", "Nearly all the compounds of Cm from which the hull is built are copies of like elements' compounds, so a missing competing phase is likelier than usual.", "In our tests on oxides, the gap in r²SCAN with a U missed measured ones by 0.5 eV on average, and was about as often too wide as too narrow.", "r²SCAN+U can choose the wrong magnetic order, or give one to a crystal that really has none."], "caution": "Some of these results are doubtful; see the notes after them.", "structure": {"cell": {"a": 3.969, "c": 7.553}, "sites": [["Ba", "1a", 0, 0, 0], ["Fe", "2h", 0.5, 0.5, 0.2664], ["Cm", "1b", 0, 0, 0.5], ["O", "1c", 0.5, 0.5, 0], ["O", "4i", 0, 0.5, 0.303]], "relaxed_in": "r²SCAN+U (U = 2.5 eV on Fe)", "starting_structure": "a calculated one, made by putting other elements into a structure from the Materials Project or the Crystallography Open Database, with its cell estimated from like compounds, by learned potentials and a fit to DFT's volumes"}, "values": {"refractive_index_at_long_wavelengths": 2.62, "electronic_permittivity": 7.08, "refractive_index_at_589_nm": 1.9, "refractive_index_at_589_nm_by_polarisation": {"across c": 2.47, "along c": 0.77}, "birefringence_at_long_wavelengths": 0.964, "birefringence_at_589_nm": 1.778, "abbe_number": null, "onset_of_direct_absorption_at_1_per_μm_eV": 1.55, "onset_above_band_gap_eV": 0.06, "onset_of_direct_absorption_at_10_per_μm_eV": 1.59, "direct_absorption_at_589_nm_per_μm": 25, "efficiency_of_an_ideal_solar_cell_0.5_μm_thick_by_direct_absorption_percent": 29.4}, "ground_state": {"method": "r²SCAN+U", "program": "dft", "energy_above_hull_meV_per_atom": 17, "magnetic_order": "antiferromagnetic"}, "notes_on_the_results": {"notes": ["Every transition is moved up by 0.62 eV, which makes the least direct gap 1.55 eV, as in HSE06. The band gap in HSE06 is 1.49 eV, and without phonons nothing is absorbed between the two.", "The transition across r²SCAN+U's least direct gap is weak: its Kane energy 2|p|²/m is 0.66 eV, as a mean over polarisations (0.00 across c and 2.0 along c). No transition at that point up to 3.0 eV higher has a mean Kane energy of 1 eV. But absorption is strong just above that gap, so the transition across the least direct gap doesn't describe the edge.", "Some polarisation reaches 1 per μm at 1.55 eV, and at 1.74 eV all of them do, a spread of 0.19 eV. By axis, it is first reached at 1.62 eV across c and 1.55 eV along c.", "Up to 9 eV, the mean ε₂, smoothed by 0.1 eV, has peaks of 14 at 1.7 eV, 2.0 at 3.7 eV and 6.2 at 5.4 eV.", "Light of 589 nm lies above the direct gap, so the index there is the real part of a complex one, which we haven't tested and which can change fast with the wavelength. The mean index doesn't rise from 656 nm to 486, where it is 2.50 and 1.50, so it has no Abbe number.", "The mean indices, the absorption, its onsets and the efficiency are from n and k averaged over the three principal polarisations, whose permittivities are the eigenvalues of the complex tensor. The electronic permittivity is the mean of those eigenvalues in the static limit, and so needn't be the mean index squared. At 589 nm the three polarisations have indices of 0.77, 2.40 and 2.54, and coefficients 4πk/λ of 75, 0.59 and 0.43 per μm. The calculated state has less symmetry than the space group, so the principal polarisations aren't those that the space group singles out, and this spectrum is that of one domain. A figure across c is from ε averaged over that plane. The onsets that are given for single polarisations are for linear ones, which needn't be these. Where the polarisations differ much, a real film or powder can be far from their mean, depending on its grains' size and orientation. For the first polarisation, ε₁ is negative, and a flat face would reflect 80% of the light, so the coefficient says how fast light dies away inside the crystal, and not how much of a beam is absorbed. Strong transitions at lower photon energies push at least one polarisation's ε₁ near or below zero there. Local fields and those transitions' lifetimes would move and weaken that resonance, so the values at this wavelength are only rough.", "Sunlight (AM1.5G) offers 29.2 mA/cm² above the band gap of 1.49 eV, of which a film 500 nm thick on a mirror, with no reflection at its front, absorbs 26.7 by direct transitions. With only the radiative loss of a perfect absorber with that gap, a film's efficiency would be 29.4%.", "The order of its spins splits polarisations that the given structure makes alike, so the spread of the onsets is unsure, and the birefringence may owe something to that order.", "The remaining notes are on the crystal's structure and ground state.", "The crystal lies 17 meV per atom above another structure of this formula, one built by analogy with a form of BaNdFe₂O₅, in space group Pmma.", "The lowest calculated mixture of competing phases rests on the fitted energy of Fe, with which that metal's compounds are usually off by 0.1 eV for each of its atoms, and seldom by over 0.3. Alloys and other metal-rich compounds of Fe are left out in r²SCAN+U, and one of them might lower the mixture."]}, "run_times": {"this_property": ["HSE06 single point with band energies (18 atoms, 32 k-points, bands at 6 k-points, spin-polarised): 4.6 min on 16 vCPUs (Intel Xeon).", "r²SCAN+U single point with independent-particle optics, 2 runs (18 atoms, 200 k-points, spin-polarised): 73 s (1 k-point for the optics, 78 empty bands) and 14 min (107 empty bands, k·p interpolation between the k-points) on 16 vCPUs.", "Together these used 5.2 vCPU-hours."]}}